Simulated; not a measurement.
{"formula": "CaSc4Zn5", "space_group": "P4/mmm", "property": "electric field gradients and quadrupole couplings", "method": {"name": "r²SCAN", "program": "dft", "known_error": "In our tests on 74 crystals, 83 quadrupole couplings of various elements lay typically 10% from the measured ones, and within 25% four times in five, though small ones can be far off."}, "notes": ["The gradients are for atoms at rest. Vzz is the tensor's principal value of largest size. A coupling is the size of eQVzz/h, for the isotope's tabulated quadrupole moment Q (Stone, IAEA, INDC(NDS)-0833, 2021). A site's number counts its element's sites in the structure's order."], "caution": "Some of these results are doubtful; see the notes after them.", "structure": {"cell": {"a": 3.389, "c": 16.94}, "sites": [["Ca", "1a", 0, 0, 0], ["Sc", "2g", 0, 0, 0.2101], ["Sc", "2g", 0, 0, 0.4035], ["Zn", "1d", 0.5, 0.5, 0.5], ["Zn", "2h", 0.5, 0.5, 0.1207], ["Zn", "2h", 0.5, 0.5, 0.306]], "relaxed_in": "r²SCAN", "starting_structure": "a calculated one, made by putting other elements into a structure from the Materials Project or the Crystallography Open Database and relaxing it with the learned potential PET-OMat"}, "values": {"sites": {"Ca": {"Vzz_1e21_V_per_m2": -2.14, "asymmetry": 0.0, "isotope": "43Ca", "quadrupole_coupling_size_MHz": 2.11, "highest_NQR_line_MHz": 0.451}, "Sc1": {"Vzz_1e21_V_per_m2": 1.23, "asymmetry": 0.0, "Vzz_axis": "along c", "isotope": "45Sc", "quadrupole_coupling_size_MHz": 6.56, "highest_NQR_line_MHz": 1.41}, "Sc2": {"Vzz_1e21_V_per_m2": 0.02}, "Zn1": {"Vzz_1e21_V_per_m2": 0.36, "asymmetry": 0.0, "isotope": "67Zn", "quadrupole_coupling_size_MHz": 1.06, "highest_NQR_line_MHz": 0.318}, "Zn2": {"Vzz_1e21_V_per_m2": -0.19, "asymmetry": 0.0, "isotope": "67Zn", "quadrupole_coupling_size_MHz": 0.552, "highest_NQR_line_MHz": 0.166}, "Zn3": {"Vzz_1e21_V_per_m2": -0.09, "asymmetry": 0.0, "isotope": "67Zn", "quadrupole_coupling_size_MHz": 0.27, "highest_NQR_line_MHz": 0.081}}}, "ground_state": {"method": "r²SCAN", "program": "dft", "energy_above_hull_meV_per_atom": 11, "magnetic_order": "none"}, "notes_on_the_results": {"notes": ["At Ca, Zn1, Zn2 and Zn3, a coarser mesh of k-points may change the gradient by up to a quarter, or by 0.04 × 10²¹ V/m² where it is small.", "At Sc2 the asymmetry comes out as 0.00, with Vzz along c, and 45Sc's coupling and highest NQR line as 0.119 and 0.026 MHz. Only Vzz is given as a value, and it shows only that the gradient is near zero, since in a metal so small a one may be mostly the k-mesh's noise."]}, "run_times": {"this_property": ["r²SCAN single point with electric field gradients, 2 runs (10 atoms): 10 s (1,014 k-points) and 17 s (2,028 k-points) on 16 vCPUs (AMD EPYC)."]}}